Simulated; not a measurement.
{"formula": "Mn(BH4)2", "space_group": "I4_1/acd", "property": "band gap", "method": {"name": "HSE06, without phonons or spin–orbit coupling", "program": "dft", "known_error": "In our tests on 44 magnetic insulators of 3d metals, HSE06 missed the measured gap, mostly an edge of absorption, by 0.7 eV on average, and was usually too wide."}, "notes": ["Excitations within a partly filled d shell can absorb light far below this gap.", "The remaining notes are on the crystal's structure and ground state.", "r²SCAN can choose the wrong magnetic order, or give one to a crystal that really has none."], "structure": {"origin_choice": 2, "cell": {"a": 7.661, "c": 12.021}, "sites": [["Mn", "8a", 0, 0.25, 0.375], ["B", "16e", 0.0209, 0, 0.25], ["H", "32g", 0.0748, 0.0073, 0.8317], ["H", "32g", 0.1149, 0.1275, 0.2376]], "relaxed_in": "r²SCAN", "starting_structure": "a calculated one from the Materials Project"}, "values": {"band_gap_eV": 5.3, "gap_type": "direct", "valence_top_at": "Γ", "conduction_bottom_at": "Γ", "least_direct_gap_eV": 5.3}, "ground_state": {"method": "r²SCAN", "program": "dft", "energy_above_hull_meV_per_atom": 0, "band_gap_eV": 3.5, "magnetic_order": "antiferromagnetic"}, "notes_on_the_results": {"notes": ["The remaining notes are on the crystal's structure and ground state.", "The crystal's relaxation began in space group Fddd with 44 atoms in the primitive cell, and ended within 0.03 Å of the higher symmetry of space group I4_1/acd."]}, "run_times": {"this_property": ["HSE06 single point with band energies (44 atoms, 16 k-points, bands at 1 k-point, spin-polarised): 25 s on 16 vCPUs (AMD EPYC)."]}}